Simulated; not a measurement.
{"formula": "Ni3InSn5", "space_group": "P6/mmm", "property": "Mössbauer parameters", "of": {"nucleus": "119Sn"}, "method": {"name": "r²SCAN", "program": "dft", "known_error": "In our tests its isomer shifts missed 27 measured ones by 0.12 mm/s on average, and its splittings were typically a quarter off, and too large for tin(II)."}, "notes": ["The parameters are for atoms at rest. Velocities are for the γ ray of 23.87 keV. The splitting has the sign of eQVzz, for the excited level's tabulated quadrupole moment Q of −132 mb (Stone, IAEA, INDC(NDS)-0833, 2021). A site's number counts its element's sites in the structure's order.", "The isomer shift is against CaSnO₃ or SnO₂, from the density at the nucleus by a straight line that is fitted to the measured shifts of 27 sites. How well it ranks similar crystals hasn't been tested.", "Spin–orbit coupling is left out, which can move the gradients at and beside In and Sn. In our tests it moved some heavy elements' by next to nothing, and Bi's in Bi₂Se₃ by over half.", "The remaining notes are on the crystal's structure and ground state.", "r²SCAN puts grey tin, the reference for Sn, about 0.1 eV per atom too far below white tin, the metal (against the real difference in Mehl et al., arXiv:2010.07168). So a metal's formation energy can be about 0.1 eV too high for each Sn atom, as our fit to measured intermetallics also finds, with a wide scatter. That changes its energy above the hull only where elemental Sn is a competing phase."], "structure": {"cell": {"a": 5.186, "c": 7.989}, "sites": [["Ni", "3f", 0.5, 0, 0], ["In", "1b", 0, 0, 0.5], ["Sn", "1a", 0, 0, 0], ["Sn", "4h", "1/3", "2/3", 0.2797]], "relaxed_in": "r²SCAN", "starting_structure": "a calculated one from the Open Quantum Materials Database"}, "values": {"sites": {"Sn1": {"isomer_shift_mm_per_s": 2.02, "quadrupole_splitting_mm_per_s": -3.09, "Vzz_1e21_V_per_m2": 37.3, "asymmetry": 0, "Vzz_axis": "along c"}, "Sn2": {"isomer_shift_mm_per_s": 2.25, "quadrupole_splitting_mm_per_s": 0.9, "Vzz_1e21_V_per_m2": -10.9, "asymmetry": 0, "Vzz_axis": "along c"}}, "mean_isomer_shift_mm_per_s": 2.2}, "ground_state": {"method": "r²SCAN", "program": "dft", "energy_above_hull_meV_per_atom": 124, "magnetic_order": "none"}, "notes_on_the_results": {"notes": ["By Löwdin's projections, Sn1's valence shell holds 1.58 s and 2.66 p electrons, of which the p orbital along the axis of Vzz holds 0.64 electrons, and the two across it 1.01 each on average; Sn2's valence shell holds 1.51 s and 2.61 p electrons, of which the p orbital along the axis of Vzz holds 0.97 electrons, and the two across it 0.82 each on average. These counts move charge from anions to cations, so they compare only between sites with like neighbours, and to about 0.03 electron. In our tests such counts followed large changes of a gradient, but not always those of about 10%. In a few test crystals an s electron was worth about +3.6 mm/s of shift, and a p electron −0.4."]}, "run_times": {"this_property": ["r²SCAN single point with electric field gradients (9 atoms, 2,816 k-points): 17 s on 16 vCPUs (Intel Xeon).", "r²SCAN single point with electric field gradients (9 atoms, 1,152 k-points): 42 s on 4 vCPUs (Intel Xeon).", "r²SCAN single point (9 atoms, 600 k-points): 43 s on 4 vCPUs (Intel Xeon).", "Together these used 10 vCPU-minutes."]}}